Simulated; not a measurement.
{"material": "amorphous SiO₂/largely crystalline HfO₂ with an oxide layer of 75% P and 25% Nb", "family": "dipole layers between amorphous silica and largely crystalline hafnia", "design": {"dopant": "Nb", "codopant": "P", "share": 75}, "added_cations_1e14_per_cm2": {"Nb": 1.81, "P": 5.44}, "method": "Learned potentials made this structure. NEP89 quenched the two films, and PET-MAD relaxed them, and then, with every mass set to 25 u, melted the middle of the stack at 5000 K, held it at 3200 K for 4.5 ps, cooled it to 1400 K in 9 ps and then to 100 K, and relaxed it. r²SCAN at 500 eV (PAW, Γ point, dipole correction) then relaxed it for up to 12 steps, towards 0.12 eV/Å. Atoms tagged 0 stayed where the potentials put them, and those tagged 2 moved as one body. The undoped stacks' and crystalline oxides' values were calculated beforehand in the DFT code, with the same PAW files. A threshold shift is the vacuum step of a blank, which is the same stack with a layer of HfO₂, less this stack's. Each film's order is measured by the strongest Bragg peak of its outermost 12 cations, which is 1 in a perfect crystal. With only that many atoms, even a glass has a sizeable peak by chance. They are mostly atoms that are held during the melt, so either film can be less ordered nearer the layer. A cell counts only if a chain of bonds to oxygen joins the silica to the hafnia. By our own rule, a bond is within 1.25 times the sum of two covalent radii, or 3.1 Å for Ag, Cd, Hg, Tl, Pb, Bi and Po. This test wasn't applied to the blank's cells, or to those of the check against measurements. In trials with P alone, no chain of bonds joined the silica to the hafnia in 3 of 16 cells. The shift of such a cell is that of two separate faces with the oxide between them, and not of a bonded gate stack.", "check_against_measurements": "This method missed its check: for six elements, differences between mean shifts were 0.32 V off, where 0.25 was allowed and predicting no change gives 0.44. That supports a large change's direction, and not its size. The other quantities are unchecked. No measured shift was compared for Nb. No measured shift was compared for P.", "limits": "There is no silicon channel, gate metal or fixed charge, and the layer was put at the interface by hand. The potentials have no explicit long-range electrostatics. PET-MAD's energies favour large dipoles more than r²SCAN's do, so it probably exaggerates differences between layers. The slab's free faces can set its gap. The melt's height is fixed by an assumed volume for each oxide, which the added thickness mostly repeats.", "zero_of_the_shifts": "The blank only adds HfO₂ to HfO₂, which should shift nothing, yet its vacuum step lies 0.26 ± 0.05 V from that of the stack with no layer, for an unknown cause. So the zero of these shifts is unsure by about that much, and those from the blank were mostly more negative than the measured ones.", "threshold_shift_of_all_cells_V": {"mean": -0.595, "standard_error": 0.086, "cells": 114, "mean_from_the_stack_with_no_layer": -0.318}, "r2SCAN": {"vacuum_step_hafnia_less_silica_eV": -0.71, "slab_gap_eV": 2.833, "highest_filled_state_shares": {"O": 0.94, "Si": 0.0, "Hf": 0.05, "P": 0.0, "Nb": 0.0}, "lowest_empty_state_shares": {"O": 0.33, "Si": 0.02, "Hf": 0.0, "P": 0.01, "Nb": 0.64}, "threshold_shift_V": -0.679, "largest_force_left_eV_per_angstrom": 0.099, "dopants": {"Nb": {"effective_coordination_number": 4.77, "oxygen_bond_angstrom": 1.921, "share_of_its_oxygens_on_Si": 0.27, "share_of_its_oxygens_on_Hf": 0.55}, "P": {"effective_coordination_number": 3.89, "oxygen_bond_angstrom": 1.535, "share_of_its_oxygens_on_Si": 0.13, "share_of_its_oxygens_on_Hf": 0.7}}, "strongest_Bragg_peak_of_the_outermost": {"Hf": 1.0, "Si": 0.52}, "fewest_bonds_to_cut_to_part_the_films": 4, "Si_O_Si_bridges": 45, "oxygens_on_one_Si": 6, "O_O_bonds": 0}, "structure_from_the_learned_potentials": {"cell_angstrom": [10.5, 10.5, 30.0], "elements": "O O O Si O O Si Si O O O O O O Si O O Si Si O O O Si O O Si Si Si Si O O O Si Si O O O O O O O O O Si O Si O O O O O O Si Si Si O Si O Si O Si O O Si O Si Si O O O O O O O Hf O O O Hf O O O Hf O O O O Hf Hf Hf O Hf Hf Hf O Hf Hf O Hf O Hf Hf O O O Hf Hf O O O O O Hf O O O Hf O O O Hf Hf O Hf O Hf Hf O O O O O O O O O Hf O O O O O O O P P O O O O O O O O O Nb O O O Nb P O O O P O O P O O O P", "tags": "0010101110110011100001100000111101010111100011001100110001111111000011002121222112111212221121211121112122122111121222122221211111122211222212121111111111111111111111111111", "positions_angstrom": [[1.993, 1.491, 8.724], [4.124, 2.274, 7.327], [1.846, 8.898, 12.218], [9.264, 4.665, 5.803], [8.618, 8.971, 9.982], [5.684, 2.677, 5.296], [4.693, 10.047, 9.402], [4.082, 4.121, 10.998], [8.383, 0.99, 10.164], [8.797, 4.752, 7.358], [6.946, 8.208, 12.026], [0.262, 5.741, 9.468], [2.145, 7.383, 7.787], [10.11, 0.345, 8.48], [6.65, 4.924, 10.117], [9.712, 7.829, 12.031], [3.344, 3.616, 9.636], [0.971, 0.713, 7.717], [4.201, 2.12, 5.721], [4.209, 0.537, 5.359], [8.827, 8.846, 5.813], [4.683, 2.763, 11.663], [8.7, 10.322, 9.072], [0.707, 1.694, 6.434], [6.186, 9.282, 5.792], [2.077, 8.446, 6.555], [9.853, 7.606, 6.122], [4.667, 9.713, 6.18], [5.968, 2.033, 11.004], [4.589, 7.115, 12.25], [8.03, 5.693, 10.546], [6.666, 4.93, 8.516], [0.854, 7.152, 8.752], [9.525, 4.968, 10.2], [7.365, 2.613, 7.427], [6.746, 3.264, 10.267], [4.688, 10.034, 7.769], [3.209, 10.053, 10.103], [1.118, 6.305, 12.322], [1.029, 8.02, 10.089], [4.45, 9.648, 12.313], [10.065, 7.369, 7.749], [2.804, 2.816, 5.148], [7.881, 3.848, 8.344], [5.507, 0.87, 9.963], [8.457, 1.04, 11.789], [1.689, 9.894, 7.159], [1.978, 3.761, 7.425], [9.962, 4.476, 11.649], [5.201, 5.265, 10.638], [3.549, 8.567, 5.879], [7.71, 10.076, 7.816], [2.945, 9.995, 11.72], [0.415, 4.948, 12.839], [2.926, 2.761, 8.294], [8.186, 3.61, 5.13], [1.425, 3.113, 6.04], [5.371, 8.702, 10.065], [8.434, 8.705, 11.587], [8.644, 10.08, 12.405], [5.366, 8.415, 11.688], [9.776, 1.797, 12.396], [6.988, 1.588, 12.192], [0.809, 7.764, 11.694], [9.304, 6.249, 5.386], [7.235, 2.443, 5.804], [7.643, 9.903, 6.205], [7.726, 0.898, 5.514], [9.068, 3.608, 9.441], [1.349, 3.618, 13.05], [0.268, 4.088, 5.47], [0.856, 7.983, 5.571], [8.267, 4.833, 24.818], [1.991, 8.446, 20.523], [1.723, 3.08, 24.442], [9.395, 6.44, 18.838], [8.265, 1.333, 24.813], [0.251, 10.081, 23.056], [9.638, 8.33, 23.343], [4.261, 6.014, 16.548], [7.291, 8.488, 20.379], [0.249, 3.082, 23.054], [5.657, 4.727, 15.845], [8.821, 9.392, 18.508], [9.207, 4.874, 21.228], [2.974, 10.088, 22.858], [6.64, 3.36, 20.359], [1.724, 10.081, 24.444], [1.724, 6.579, 24.437], [6.974, 6.58, 24.445], [7.29, 0.826, 19.757], [2.858, 3.145, 20.795], [4.39, 8.333, 23.34], [2.248, 10.476, 20.578], [3.018, 8.333, 24.81], [8.811, 9.957, 20.601], [8.395, 6.713, 20.695], [6.5, 6.113, 20.172], [6.97, 3.08, 24.442], [4.097, 6.223, 19.072], [0.569, 4.799, 18.422], [8.542, 7.601, 17.38], [0.575, 1.332, 24.87], [9.626, 8.234, 21.266], [3.018, 4.83, 24.808], [9.637, 1.331, 23.342], [0.496, 1.5, 18.629], [5.826, 8.334, 24.87], [5.5, 3.08, 23.052], [0.872, 2.192, 15.124], [0.237, 10.373, 19.832], [2.005, 6.236, 17.674], [8.547, 3.062, 20.69], [2.976, 6.582, 22.854], [3.365, 4.952, 12.189], [5.502, 6.582, 23.056], [4.385, 1.33, 23.342], [0.577, 4.834, 24.868], [6.711, 7.494, 17.75], [8.225, 10.081, 22.859], [6.973, 10.081, 24.442], [9.636, 4.831, 23.343], [8.268, 8.331, 24.816], [5.541, 7.954, 19.42], [0.577, 8.328, 24.869], [2.805, 6.714, 20.795], [3.543, 2.204, 17.485], [9.855, 3.259, 19.134], [1.294, 1.97, 20.58], [1.629, 3.12, 17.824], [9.261, 1.333, 21.303], [8.224, 6.581, 22.86], [0.252, 6.58, 23.048], [5.825, 4.831, 24.867], [3.796, 1.368, 21.193], [4.166, 4.836, 21.248], [4.389, 4.831, 23.338], [5.824, 1.33, 24.869], [2.971, 3.076, 22.855], [3.016, 1.332, 24.818], [5.25, 9.956, 19.21], [8.222, 3.084, 22.858], [4.451, 7.95, 21.135], [5.504, 10.082, 23.049], [8.477, 10.375, 17.325], [6.174, 0.553, 18.749], [0.737, 0.29, 16.866], [5.395, 1.732, 18.27], [5.21, 5.324, 13.901], [8.848, 6.695, 15.621], [3.891, 3.529, 19.082], [6.206, 4.628, 17.838], [2.584, 0.77, 18.747], [1.192, 0.044, 14.311], [8.716, 9.452, 16.156], [5.525, 4.551, 19.528], [4.564, 3.203, 16.07], [3.794, 8.17, 17.812], [9.97, 4.716, 16.625], [0.97, 1.776, 13.193], [3.466, 6.709, 17.639], [2.978, 6.526, 14.137], [1.629, 5.037, 20.176], [7.753, 4.486, 15.348], [1.438, 0.794, 15.643], [2.924, 0.999, 15.932], [9.082, 1.219, 17.608], [3.997, 6.014, 13.229], [6.897, 0.048, 17.399], [9.955, 5.051, 14.155], [2.325, 0.96, 12.149], [9.11, 5.184, 15.459]]}, "structure_after_r2SCAN": {"cell_angstrom": [10.5, 10.5, 30.0], "elements": "O O O Si O O Si Si O O O O O O Si O O Si Si O O O Si O O Si Si Si Si O O O Si Si O O O O O O O O O Si O Si O O O O O O Si Si Si O Si O Si O Si O O Si O Si Si O O O O O O O Hf O O O Hf O O O Hf O O O O Hf Hf Hf O Hf Hf Hf O Hf Hf O Hf O Hf Hf O O O Hf Hf O O O O O Hf O O O Hf O O O Hf Hf O Hf O Hf Hf O O O O O O O O O Hf O O O O O O O P P O O O O O O O O O Nb O O O Nb P O O O P O O P O O O P", "tags": "0010101110110011100001100000111101010111100011001100110001111111000011002121222112111212221121211121112122122111121222122221211111122211222212121111111111111111111111111111", "positions_angstrom": [[1.993, 1.491, 8.724], [4.124, 2.274, 7.327], [1.811, 9.026, 12.177], [9.264, 4.665, 5.803], [8.601, 8.991, 9.989], [5.684, 2.677, 5.296], [4.715, 10.096, 9.39], [4.106, 4.15, 10.999], [8.405, 1.016, 10.164], [8.797, 4.752, 7.358], [6.935, 8.272, 12.051], [0.27, 5.765, 9.487], [2.145, 7.383, 7.787], [10.11, 0.345, 8.48], [6.63, 4.981, 10.067], [9.734, 7.85, 12.013], [3.349, 3.615, 9.645], [0.971, 0.713, 7.717], [4.201, 2.12, 5.721], [4.209, 0.537, 5.359], [8.827, 8.846, 5.813], [4.724, 2.804, 11.662], [8.698, 10.336, 9.074], [0.707, 1.694, 6.434], [6.186, 9.282, 5.792], [2.077, 8.446, 6.555], [9.853, 7.606, 6.122], [4.667, 9.713, 6.18], [5.999, 2.075, 10.988], [4.492, 7.229, 12.14], [7.998, 5.775, 10.485], [6.66, 4.935, 8.469], [0.854, 7.152, 8.752], [9.498, 5.04, 10.222], [7.365, 2.613, 7.427], [6.754, 3.32, 10.245], [4.688, 10.034, 7.769], [3.225, 10.084, 10.066], [1.266, 6.396, 12.151], [1.002, 8.11, 10.027], [4.449, 9.756, 12.284], [10.065, 7.369, 7.749], [2.804, 2.816, 5.148], [7.881, 3.848, 8.344], [5.524, 0.93, 9.932], [8.495, 1.077, 11.793], [1.689, 9.894, 7.159], [1.978, 3.761, 7.425], [9.892, 4.669, 11.724], [5.18, 5.317, 10.577], [3.549, 8.567, 5.879], [7.71, 10.076, 7.816], [2.942, 10.091, 11.68], [0.525, 5.104, 12.773], [2.926, 2.761, 8.294], [8.186, 3.61, 5.13], [1.425, 3.113, 6.04], [5.415, 8.773, 10.056], [8.437, 8.73, 11.596], [8.678, 10.11, 12.396], [5.361, 8.505, 11.675], [9.808, 1.84, 12.409], [7.021, 1.629, 12.174], [0.829, 7.86, 11.633], [9.304, 6.249, 5.386], [7.235, 2.443, 5.804], [7.643, 9.903, 6.205], [7.726, 0.898, 5.514], [9.069, 3.664, 9.468], [1.401, 3.72, 12.877], [0.268, 4.088, 5.47], [0.856, 7.983, 5.571], [8.703, 5.468, 24.777], [2.425, 9.065, 20.541], [2.158, 3.716, 24.401], [9.86, 7.058, 18.79], [8.7, 1.969, 24.773], [0.687, 10.717, 23.016], [10.073, 8.966, 23.302], [4.647, 6.652, 16.47], [7.749, 9.111, 20.326], [0.685, 3.718, 23.014], [6.002, 5.304, 15.8], [9.28, 10.009, 18.437], [9.664, 5.502, 21.182], [3.41, 10.724, 22.818], [7.086, 3.981, 20.301], [2.159, 10.717, 24.403], [2.159, 7.215, 24.397], [7.41, 7.216, 24.405], [7.778, 1.472, 19.655], [3.28, 3.771, 20.762], [4.825, 8.968, 23.299], [2.698, 11.096, 20.572], [3.453, 8.969, 24.769], [9.27, 10.586, 20.544], [8.849, 7.333, 20.658], [6.959, 6.732, 20.123], [7.406, 3.716, 24.402], [4.54, 6.847, 19.006], [0.976, 5.413, 18.419], [9.03, 8.205, 17.304], [1.01, 1.968, 24.829], [10.063, 8.862, 21.223], [3.453, 5.466, 24.767], [10.073, 1.967, 23.302], [0.945, 2.099, 18.594], [6.262, 8.97, 24.83], [5.935, 3.716, 23.011], [0.907, 2.414, 15.058], [0.689, 10.982, 19.802], [2.419, 6.858, 17.664], [8.985, 3.686, 20.665], [3.412, 7.218, 22.813], [3.478, 4.97, 12.246], [5.938, 7.218, 23.015], [4.82, 1.966, 23.302], [1.012, 5.469, 24.827], [7.21, 8.105, 17.689], [8.661, 10.717, 22.818], [7.408, 10.717, 24.401], [10.071, 5.467, 23.302], [8.703, 8.967, 24.775], [6.022, 8.571, 19.372], [1.012, 8.964, 24.828], [3.255, 7.343, 20.751], [3.944, 2.803, 17.462], [10.3, 3.851, 19.115], [1.734, 2.577, 20.542], [2.052, 3.728, 17.788], [9.701, 1.959, 21.261], [8.66, 7.217, 22.819], [0.688, 7.216, 23.008], [6.261, 5.467, 24.826], [4.237, 1.996, 21.158], [4.613, 5.468, 21.198], [4.824, 5.466, 23.297], [6.259, 1.966, 24.828], [3.406, 3.712, 22.814], [3.452, 1.968, 24.777], [5.771, 10.563, 19.107], [8.657, 3.72, 22.817], [4.907, 8.574, 21.063], [5.939, 10.718, 23.009], [8.964, 10.98, 17.242], [6.662, 1.188, 18.648], [1.232, 0.683, 16.926], [5.846, 2.349, 18.19], [5.403, 5.644, 13.818], [9.299, 7.21, 15.564], [4.32, 4.123, 19.051], [6.57, 5.262, 17.787], [3.042, 1.379, 18.718], [1.684, 0.344, 14.367], [9.194, 10.05, 16.074], [5.949, 5.172, 19.495], [4.974, 3.767, 16.041], [4.201, 8.8, 17.743], [10.314, 5.228, 16.648], [1.036, 1.907, 13.162], [3.878, 7.341, 17.59], [3.031, 6.544, 14.137], [2.072, 5.641, 20.15], [8.082, 5.054, 15.357], [1.794, 1.215, 15.646], [3.213, 1.726, 15.844], [9.597, 1.82, 17.486], [4.071, 6.121, 13.204], [7.394, 0.707, 17.298], [10.289, 5.381, 14.182], [2.292, 1.065, 12.014], [9.471, 5.681, 15.473]]}, "notes_on_the_results": {"note": "This is one small cell. Its step scatters from cell to cell by 0.6 to 1.2 V, depending on the layer, so only the mean of many is a prediction. A state's shares are as the DFT code divides it among the atoms, and another division would give other shares. In 30 of the 114 cells in the mean, cutting 3 bonds or fewer would part the two films. The other 84 have a mean shift of −0.62 ± 0.10 V."}, "run_times": ["melt and quench of 2 cells with the learned potential PET-MAD, 64 runs (172 atoms): 2,128 to 6,033 s each on 4 vCPUs (AMD EPYC, Intel Xeon).", "r²SCAN relaxation, 127 runs (172 atoms): 105 to 955 s each on 16 vCPUs (AMD EPYC, Intel Xeon).", "HSE06 single point, 3 runs (172 atoms): 422 to 523 s each on 16 vCPUs (AMD EPYC, Intel Xeon)."]}